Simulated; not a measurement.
{"series": "the reactions of one bond (at Si183–O208, one of the stack's own Si–O bonds) in a stack of SiO₂ on GaN(1-100), by the reagent", "what_changes": "the reagent", "about": "These values are gathered from the members' own records, and the series may have further members that aren't given here. A pair of members is compared in the methods that have both. The methods disagree on it if two put it in opposite orders, each by more than any stated margin, and it's otherwise too close to tell if one is within that margin. Signs are counted likewise. A percentage is null where the mean size is within the margin. Agreement between methods doesn't show that they're right.", "quantities": [{"quantity": "the barrier from the start, in eV", "methods_and_checks": ["Plane-wave PAW DFT, with waves that fade out about a cutoff of 510 eV and end at 561, the one k-point (¼, ¼, ¼) and 0.01 eV of Gaussian smearing. A learned potential proposed each route, and r²SCAN and HSE06 each relaxed its ends and its elastic band, unless a member's note says otherwise. The other hybrids are single points on HSE06's path, and the other functionals on r²SCAN's. Each member has its own lowest route, so the partner atoms can differ, as well as what the series changes. A route has a start and an end. Each is this route's own local minimum, with the reactants or the products side by side, and their lowest form can lie well under it. Against 10 measured activation energies of H₂'s reaction with dangling bonds and of the H's loss, with zero-point terms, HSE06 was 0.35 eV off on average (16% of their size). That missed our marks, but beat predicting no change between like cases. The others' mean misses were: HISS 0.36 eV (17%), r²SCAN 0.39 eV (18%). At the Si and Ge of a channel, its barriers counted from H₂ in the gas were on average 0.33 eV too low (21%), and its energies to free an H atom 0.48 eV too high (18%). Some of the measured barriers count from H₂ dissolved in the oxide, which could move that first error by 0.1 eV (6%) either way. Those are all in Si, SiGe, SiC or SiO₂, and no other material's, passivant's or step's energy was checked."], "members": [{"member": "HF", "note": "The step is Si–O + HF → Si–F + H–O. In HSE06 the program warned that an end may lie above its minimum, which would make the barrier from it too low.", "HSE06": 1.69, "HISS": 1.81, "r²SCAN": 1.65, "r²SCAN+rVV10": 1.64, "RPBE": 1.64}, {"member": "H₂", "note": "The step is Si–O + H₂ → Si–H + H–O.", "HSE06": 2.86, "HISS": 3.12, "r²SCAN": 2.9, "r²SCAN+rVV10": 2.88, "RPBE": 2.68}, {"member": "H₂O", "note": "The step is Si–O + H₂O → Si–OH + H–O. In HSE06 and r²SCAN the step between the relaxed ends differs from its name, as N155–Si169 also breaks, Si189–O270 also breaks and Si169–O200 also forms. In HSE06 and r²SCAN an atom over 5 Å away moves by over 0.4 Å between the ends, so the energies may include a change in the stack itself.", "HSE06": 2.14, "HISS": 2.26, "r²SCAN": 2.15, "r²SCAN+rVV10": 2.14, "RPBE": 2.14}], "agreement": {"margin": 0.05, "all methods": {"on_each_member's_sign": {"agree": 3, "disagree": 0}, "on_each_pair's_order": {"agree": 3, "disagree": 0}}, "HISS against HSE06": {"on_each_member's_sign": {"agree": 3, "disagree": 0}, "on_each_pair's_order": {"agree": 3, "disagree": 0}, "mean_difference": 0.167, "mean_absolute_difference_as_percent_of_the_mean_size": 7.5, "mean_absolute_difference_in_changes_between_members_as_percent_of_their_mean_size": 12.0}, "r²SCAN against HSE06": {"on_each_member's_sign": {"agree": 3, "disagree": 0}, "on_each_pair's_order": {"agree": 3, "disagree": 0}, "mean_difference": 0.00333, "mean_absolute_difference_as_percent_of_the_mean_size": 1.3, "mean_absolute_difference_in_changes_between_members_as_percent_of_their_mean_size": 6.8}, "r²SCAN+rVV10 against HSE06": {"on_each_member's_sign": {"agree": 3, "disagree": 0}, "on_each_pair's_order": {"agree": 3, "disagree": 0}, "mean_difference": -0.01, "mean_absolute_difference_as_percent_of_the_mean_size": 1.0, "mean_absolute_difference_in_changes_between_members_as_percent_of_their_mean_size": 6.0}, "RPBE against HSE06": {"on_each_member's_sign": {"agree": 3, "disagree": 0}, "on_each_pair's_order": {"agree": 3, "disagree": 0}, "mean_difference": -0.0767, "mean_absolute_difference_as_percent_of_the_mean_size": 3.4, "mean_absolute_difference_in_changes_between_members_as_percent_of_their_mean_size": 15.4}}}, {"quantity": "the reverse barrier, in eV", "methods_and_checks": ["Plane-wave PAW DFT, with waves that fade out about a cutoff of 510 eV and end at 561, the one k-point (¼, ¼, ¼) and 0.01 eV of Gaussian smearing. A learned potential proposed each route, and r²SCAN and HSE06 each relaxed its ends and its elastic band, unless a member's note says otherwise. The other hybrids are single points on HSE06's path, and the other functionals on r²SCAN's. Each member has its own lowest route, so the partner atoms can differ, as well as what the series changes. A route has a start and an end. Each is this route's own local minimum, with the reactants or the products side by side, and their lowest form can lie well under it. Against 10 measured activation energies of H₂'s reaction with dangling bonds and of the H's loss, with zero-point terms, HSE06 was 0.35 eV off on average (16% of their size). That missed our marks, but beat predicting no change between like cases. The others' mean misses were: HISS 0.36 eV (17%), r²SCAN 0.39 eV (18%). At the Si and Ge of a channel, its barriers counted from H₂ in the gas were on average 0.33 eV too low (21%), and its energies to free an H atom 0.48 eV too high (18%). Some of the measured barriers count from H₂ dissolved in the oxide, which could move that first error by 0.1 eV (6%) either way. Those are all in Si, SiGe, SiC or SiO₂, and no other material's, passivant's or step's energy was checked."], "members": [{"member": "HF", "note": "The step is Si–O + HF → Si–F + H–O. In HSE06 the program warned that an end may lie above its minimum, which would make the barrier from it too low.", "HSE06": 0.73, "HISS": 0.79, "r²SCAN": 0.75, "r²SCAN+rVV10": 0.76, "RPBE": 0.64}, {"member": "H₂", "note": "The step is Si–O + H₂ → Si–H + H–O.", "HSE06": 1.41, "HISS": 1.55, "r²SCAN": 1.35, "r²SCAN+rVV10": 1.34, "RPBE": 1.27}, {"member": "H₂O", "note": "The step is Si–O + H₂O → Si–OH + H–O. In HSE06 and r²SCAN the step between the relaxed ends differs from its name, as N155–Si169 also breaks, Si189–O270 also breaks and Si169–O200 also forms. In HSE06 and r²SCAN an atom over 5 Å away moves by over 0.4 Å between the ends, so the energies may include a change in the stack itself.", "HSE06": 2.47, "HISS": 2.87, "r²SCAN": 2.49, "r²SCAN+rVV10": 2.47, "RPBE": 1.99}], "agreement": {"margin": 0.05, "all methods": {"on_each_member's_sign": {"agree": 3, "disagree": 0}, "on_each_pair's_order": {"agree": 3, "disagree": 0}}, "HISS against HSE06": {"on_each_member's_sign": {"agree": 3, "disagree": 0}, "on_each_pair's_order": {"agree": 3, "disagree": 0}, "mean_difference": 0.2, "mean_absolute_difference_as_percent_of_the_mean_size": 13.0, "mean_absolute_difference_in_changes_between_members_as_percent_of_their_mean_size": 19.5}, "r²SCAN against HSE06": {"on_each_member's_sign": {"agree": 3, "disagree": 0}, "on_each_pair's_order": {"agree": 3, "disagree": 0}, "mean_difference": -0.00667, "mean_absolute_difference_as_percent_of_the_mean_size": 2.2, "mean_absolute_difference_in_changes_between_members_as_percent_of_their_mean_size": 4.6}, "r²SCAN+rVV10 against HSE06": {"on_each_member's_sign": {"agree": 3, "disagree": 0}, "on_each_pair's_order": {"agree": 3, "disagree": 0}, "mean_difference": -0.0133, "mean_absolute_difference_as_percent_of_the_mean_size": 2.2, "mean_absolute_difference_in_changes_between_members_as_percent_of_their_mean_size": 5.7}, "RPBE against HSE06": {"on_each_member's_sign": {"agree": 3, "disagree": 0}, "on_each_pair's_order": {"agree": 3, "disagree": 0}, "mean_difference": -0.237, "mean_absolute_difference_as_percent_of_the_mean_size": 15.4, "mean_absolute_difference_in_changes_between_members_as_percent_of_their_mean_size": 22.4}}}, {"quantity": "the reaction energy, in eV", "methods_and_checks": ["Plane-wave PAW DFT, with waves that fade out about a cutoff of 510 eV and end at 561, the one k-point (¼, ¼, ¼) and 0.01 eV of Gaussian smearing. A learned potential proposed each route, and r²SCAN and HSE06 each relaxed its ends and its elastic band, unless a member's note says otherwise. The other hybrids are single points on HSE06's path, and the other functionals on r²SCAN's. Each member has its own lowest route, so the partner atoms can differ, as well as what the series changes. A route has a start and an end. Each is this route's own local minimum, with the reactants or the products side by side, and their lowest form can lie well under it. Against 10 measured activation energies of H₂'s reaction with dangling bonds and of the H's loss, with zero-point terms, HSE06 was 0.35 eV off on average (16% of their size). That missed our marks, but beat predicting no change between like cases. The others' mean misses were: HISS 0.36 eV (17%), r²SCAN 0.39 eV (18%). At the Si and Ge of a channel, its barriers counted from H₂ in the gas were on average 0.33 eV too low (21%), and its energies to free an H atom 0.48 eV too high (18%). Some of the measured barriers count from H₂ dissolved in the oxide, which could move that first error by 0.1 eV (6%) either way. Those are all in Si, SiGe, SiC or SiO₂, and no other material's, passivant's or step's energy was checked."], "members": [{"member": "HF", "note": "The step is Si–O + HF → Si–F + H–O. In HSE06 the program warned that an end may lie above its minimum, which would make the barrier from it too low.", "HSE06": 0.96, "HISS": 1.02, "r²SCAN": 0.9, "r²SCAN+rVV10": 0.88, "RPBE": 0.99}, {"member": "H₂", "note": "The step is Si–O + H₂ → Si–H + H–O.", "HSE06": 1.45, "HISS": 1.57, "r²SCAN": 1.55, "r²SCAN+rVV10": 1.55, "RPBE": 1.41}, {"member": "H₂O", "note": "The step is Si–O + H₂O → Si–OH + H–O. In HSE06 and r²SCAN the step between the relaxed ends differs from its name, as N155–Si169 also breaks, Si189–O270 also breaks and Si169–O200 also forms. In HSE06 and r²SCAN an atom over 5 Å away moves by over 0.4 Å between the ends, so the energies may include a change in the stack itself.", "HSE06": -0.33, "HISS": -0.6, "r²SCAN": -0.34, "r²SCAN+rVV10": -0.33, "RPBE": 0.15}], "agreement": {"margin": 0.05, "all methods": {"on_each_member's_sign": {"agree": 2, "disagree": 1}, "on_each_pair's_order": {"agree": 3, "disagree": 0}}, "HISS against HSE06": {"on_each_member's_sign": {"agree": 3, "disagree": 0}, "on_each_pair's_order": {"agree": 3, "disagree": 0}, "mean_difference": -0.03, "mean_absolute_difference_as_percent_of_the_mean_size": 16.4, "mean_absolute_difference_in_changes_between_members_as_percent_of_their_mean_size": 21.9}, "r²SCAN against HSE06": {"on_each_member's_sign": {"agree": 3, "disagree": 0}, "on_each_pair's_order": {"agree": 3, "disagree": 0}, "mean_difference": 0.01, "mean_absolute_difference_as_percent_of_the_mean_size": 6.2, "mean_absolute_difference_in_changes_between_members_as_percent_of_their_mean_size": 9.0}, "r²SCAN+rVV10 against HSE06": {"on_each_member's_sign": {"agree": 3, "disagree": 0}, "on_each_pair's_order": {"agree": 3, "disagree": 0}, "mean_difference": 0.00667, "mean_absolute_difference_as_percent_of_the_mean_size": 6.6, "mean_absolute_difference_in_changes_between_members_as_percent_of_their_mean_size": 10.1}, "RPBE against HSE06": {"on_each_member's_sign": {"agree": 2, "disagree": 1}, "on_each_pair's_order": {"agree": 3, "disagree": 0}, "mean_difference": 0.157, "mean_absolute_difference_as_percent_of_the_mean_size": 20.1, "mean_absolute_difference_in_changes_between_members_as_percent_of_their_mean_size": 29.2}}}, {"quantity": "the top's height over the separated reactants, with the site neutral, any molecule in the gas and any carrier at the band edge of GaN, in eV", "methods_and_checks": ["Plane-wave PAW DFT, with waves that fade out about a cutoff of 510 eV and end at 561, the one k-point (¼, ¼, ¼) and 0.01 eV of Gaussian smearing. A learned potential proposed each route, and r²SCAN and HSE06 each relaxed its ends and its elastic band, unless a member's note says otherwise. The other hybrids are single points on HSE06's path, and the other functionals on r²SCAN's. Each member has its own lowest route, so the partner atoms can differ, as well as what the series changes. A route has a start and an end. Each is this route's own local minimum, with the reactants or the products side by side, and their lowest form can lie well under it. Against 10 measured activation energies of H₂'s reaction with dangling bonds and of the H's loss, with zero-point terms, HSE06 was 0.35 eV off on average (16% of their size). That missed our marks, but beat predicting no change between like cases. The others' mean misses were: HISS 0.36 eV (17%), r²SCAN 0.39 eV (18%). At the Si and Ge of a channel, its barriers counted from H₂ in the gas were on average 0.33 eV too low (21%), and its energies to free an H atom 0.48 eV too high (18%). Some of the measured barriers count from H₂ dissolved in the oxide, which could move that first error by 0.1 eV (6%) either way. Those are all in Si, SiGe, SiC or SiO₂, and no other material's, passivant's or step's energy was checked."], "members": [{"member": "HF", "note": "The step is Si–O + HF → Si–F + H–O. In HSE06 the program warned that an end may lie above its minimum, which would make the barrier from it too low.", "HSE06": 1.85, "HISS": 1.9, "r²SCAN": 1.61, "r²SCAN+rVV10": 1.43, "RPBE": 2.19}, {"member": "H₂", "note": "The step is Si–O + H₂ → Si–H + H–O.", "HSE06": 3.12, "HISS": 3.31, "r²SCAN": 3.08, "r²SCAN+rVV10": 2.97, "RPBE": 3.21}, {"member": "H₂O", "note": "The step is Si–O + H₂O → Si–OH + H–O. In HSE06 and r²SCAN the step between the relaxed ends differs from its name, as N155–Si169 also breaks, Si189–O270 also breaks and Si169–O200 also forms. In HSE06 and r²SCAN an atom over 5 Å away moves by over 0.4 Å between the ends, so the energies may include a change in the stack itself.", "HSE06": 2.22, "HISS": 2.25, "r²SCAN": 1.99, "r²SCAN+rVV10": 1.75, "RPBE": 2.71}], "agreement": {"margin": 0.05, "all methods": {"on_each_member's_sign": {"agree": 3, "disagree": 0}, "on_each_pair's_order": {"agree": 3, "disagree": 0}}, "HISS against HSE06": {"on_each_member's_sign": {"agree": 3, "disagree": 0}, "on_each_pair's_order": {"agree": 3, "disagree": 0}, "mean_difference": 0.09, "mean_absolute_difference_as_percent_of_the_mean_size": 3.8, "mean_absolute_difference_in_changes_between_members_as_percent_of_their_mean_size": 12.6}, "r²SCAN against HSE06": {"on_each_member's_sign": {"agree": 3, "disagree": 0}, "on_each_pair's_order": {"agree": 3, "disagree": 0}, "mean_difference": -0.17, "mean_absolute_difference_as_percent_of_the_mean_size": 7.1, "mean_absolute_difference_in_changes_between_members_as_percent_of_their_mean_size": 15.7}, "r²SCAN+rVV10 against HSE06": {"on_each_member's_sign": {"agree": 3, "disagree": 0}, "on_each_pair's_order": {"agree": 3, "disagree": 0}, "mean_difference": -0.347, "mean_absolute_difference_as_percent_of_the_mean_size": 14.5, "mean_absolute_difference_in_changes_between_members_as_percent_of_their_mean_size": 25.2}, "RPBE against HSE06": {"on_each_member's_sign": {"agree": 3, "disagree": 0}, "on_each_pair's_order": {"agree": 3, "disagree": 0}, "mean_difference": 0.307, "mean_absolute_difference_as_percent_of_the_mean_size": 12.8, "mean_absolute_difference_in_changes_between_members_as_percent_of_their_mean_size": 31.5}}}]}